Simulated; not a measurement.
{"material": "amorphous Ca₀.₆Si₀.₄O₁.₄ on GaN", "family": "amorphous insulators on GaN and silicon carbide", "design": {"channel": "GaN", "host": "Ca", "guest": "Si", "share": 0.4, "nitrogen": 0}, "what": "one cell of amorphous Ca₀.₆Si₀.₄O₁.₄", "formula": "Ca28O66Si19", "method": "Quenched from the melt with the learned potential PET-MAD, which also gave the vibrations, and relaxed with its cell in r²SCAN (our DFT code). The gap with vibrations is from one snapshot, so its difference from the gap at rest is noisy. A gap is at Γ. It passes over one filled level for every 20 anions, and up to as many empty ones that are spread over fewer than ten atoms. The optical permittivity is from r²SCAN in VASP.", "check_against_measurements": {"summary": "Barriers for holes were compared with 18 photoemission values from three groups, mostly of simple oxides on GaN. A change of insulator within one group's values was 0.63 eV off, against 1.03 eV for predicting no change, but among the metal oxides alone it was hardly better than predicting no change. Barriers for electrons failed the same check (1.6 eV off, no better than no change), and oxynitrides, the interface's own dipole and the other properties are unchecked.", "properties": {"barrier for holes": {"bar": "missed, with an error in a change of 0.63 eV, where 0.5 was allowed and predicting no change gives 1.03", "least_change_taken_as_resolved": "0.65 eV"}}, "failed": {"barrier for electrons": "an error in a change of 1.63 eV, against a bar of 0.50 and 1.60 for predicting no change"}}, "known_limit": "Against 12 measured cases on GaN and SiC, ten of this method's conduction edges were within about 0.8 eV, as often high as low. MgO's was about 3 eV too low, and that of an oxide of Al and Ti 1.5 eV too high. So a change in the barrier for electrons between insulators was no better than predicting none.", "caveats": ["By our own rule, a cell is partly crystallised if its cations' strongest Bragg peak is over half a perfect crystal's. Glassy ones have 0.15 to 0.4 of it, and some lie between.", "The hybrid's gaps of these glasses can miss those of real films by about 2 eV either way. Silica's is 9.9 eV against a measured 8.9 (Afanas'ev and Stesmans, 2000), and MgO's barriers on GaN are 2.3 eV for holes and 0.1 for electrons, against a measured 1.2 and 2.8 (Supardan and colleagues, 2019)."], "quench_ps": 13.8, "partly_crystallised": false, "density_g_cm3": 2.795, "optical_permittivity_zz": 2.706, "gap_ev": {"r2scan": 4.415, "hse06": 5.482, "dielectric_dependent_pbe0": 7.361, "dielectric_dependent_pbe0_with_vibrations": 6.787}, "cations": {"Ca": {"anions_around": 5.893, "median_bond_angstrom": 2.381}, "Si": {"anions_around": 4.0, "median_bond_angstrom": 1.631}}, "largest_force_left_ev_angstrom": 0.024, "structure_from_learned_potential": {"lattice_angstrom": [[11.839, 0.0, 0.0], [0.0, 11.839, 0.0], [0.0, 0.0, 11.839]], "sites_fractional": [["Si", 0.9, 0.9381, 0.0685], ["Ca", 0.9085, 0.4498, 0.9017], ["Ca", 0.826, 0.5406, 0.6394], ["Ca", 0.3971, 0.7626, 0.7028], ["Ca", 0.5585, 0.6475, 0.4625], ["O", 0.5063, 0.195, 0.4024], ["O", 0.3077, 0.382, 0.2554], ["O", 0.0721, 0.3449, 0.9091], ["Ca", 0.0155, 0.4941, 0.4165], ["Si", 0.6779, 0.7646, 0.6875], ["O", 0.6841, 0.0971, 0.7519], ["O", 0.5993, 0.0584, 0.5453], ["Ca", 0.0932, 0.1702, 0.5122], ["O", 0.2377, 0.1023, 0.6164], ["O", 0.8938, 0.184, 0.8203], ["O", 0.0457, 0.9823, 0.6421], ["O", 0.5154, 0.7856, 0.852], ["O", 0.5664, 0.7781, 0.6122], ["O", 0.539, 0.4866, 0.3324], ["Ca", 0.0875, 0.8037, 0.5513], ["O", 0.33, 0.3815, 0.4859], ["Si", 0.5779, 0.5341, 0.7152], ["Ca", 0.4853, 0.2994, 0.2438], ["Ca", 0.1631, 0.6731, 0.2559], ["O", 0.1363, 0.1734, 0.1164], ["O", 0.465, 0.8605, 0.05], ["Si", 0.2344, 0.6418, 0.9861], ["O", 0.8566, 0.4275, 0.2023], ["O", 0.3245, 0.7343, 0.9338], ["Ca", 0.8519, 0.0037, 0.758], ["O", 0.4994, 0.627, 0.0247], ["Si", 0.33, 0.7731, 0.3986], ["Ca", 0.3896, 0.0007, 0.5445], ["O", 0.1547, 0.6109, 0.8767], ["O", 0.2915, 0.528, 0.0335], ["O", 0.1989, 0.5302, 0.3927], ["O", 0.9738, 0.6075, 0.2589], ["Si", 0.4786, 0.166, 0.0298], ["O", 0.0713, 0.2638, 0.7041], ["Si", 0.5727, 0.1007, 0.6759], ["O", 0.2756, 0.3286, 0.8195], ["Ca", 0.4272, 0.5609, 0.1943], ["O", 0.8911, 0.8296, 0.4061], ["Ca", 0.346, 0.1575, 0.7791], ["Ca", 0.418, 0.9441, 0.2148], ["O", 0.6065, 0.1487, 0.978], ["O", 0.822, 0.9605, 0.1795], ["O", 0.5965, 0.4333, 0.8046], ["O", 0.0728, 0.0641, 0.3002], ["Ca", 0.9947, 0.7069, 0.949], ["Ca", 0.2262, 0.346, 0.0735], ["O", 0.6795, 0.3046, 0.2007], ["O", 0.6741, 0.6344, 0.7455], ["O", 0.398, 0.8927, 0.3967], ["O", 0.031, 0.9855, 0.0912], ["O", 0.9478, 0.6407, 0.5121], ["Ca", 0.8831, 0.0141, 0.3491], ["Si", 0.1449, 0.3478, 0.7933], ["O", 0.871, 0.2161, 0.1226], ["O", 0.5118, 0.2231, 0.6775], ["O", 0.702, 0.2487, 0.4776], ["O", 0.1506, 0.7086, 0.0684], ["O", 0.358, 0.712, 0.2766], ["O", 0.1607, 0.6686, 0.6608], ["O", 0.77, 0.3679, 0.9959], ["Si", 0.1762, 0.9974, 0.6891], ["Si", 0.6243, 0.1364, 0.433], ["O", 0.6935, 0.0659, 0.343], ["Ca", 0.2823, 0.9405, 0.9726], ["Ca", 0.4365, 0.4597, 0.9092], ["Ca", 0.6895, 0.2687, 0.8486], ["O", 0.1309, 0.322, 0.3973], ["O", 0.9656, 0.6046, 0.7772], ["O", 0.909, 0.2007, 0.3921], ["O", 0.135, 0.4637, 0.7145], ["O", 0.7529, 0.6533, 0.3869], ["O", 0.8981, 0.8031, 0.0623], ["Ca", 0.0202, 0.2573, 0.2479], ["Si", 0.9311, 0.2626, 0.7186], ["Ca", 0.5075, 0.3452, 0.5295], ["Si", 0.1282, 0.047, 0.1758], ["O", 0.443, 0.5668, 0.7189], ["O", 0.6153, 0.502, 0.5847], ["O", 0.491, 0.1177, 0.1597], ["Si", 0.465, 0.7469, 0.9716], ["O", 0.8922, 0.2037, 0.5991], ["O", 0.1882, 0.0258, 0.8232], ["O", 0.7814, 0.7429, 0.592], ["O", 0.1934, 0.7889, 0.4021], ["O", 0.7258, 0.8609, 0.7687], ["O", 0.2416, 0.9757, 0.1581], ["Ca", 0.7168, 0.4521, 0.3428], ["Ca", 0.6944, 0.1064, 0.1539], ["Ca", 0.2877, 0.5438, 0.5782], ["Si", 0.0992, 0.5919, 0.7516], ["O", 0.4772, 0.0118, 0.7211], ["O", 0.8667, 0.3807, 0.7307], ["O", 0.3952, 0.0907, 0.9517], ["O", 0.253, 0.8893, 0.6496], ["O", 0.857, 0.4025, 0.4823], ["O", 0.8649, 0.9997, 0.9534], ["Ca", 0.5883, 0.9597, 0.8786], ["Ca", 0.8406, 0.7503, 0.2306], ["O", 0.0723, 0.4288, 0.1657], ["O", 0.3751, 0.695, 0.5035], ["Ca", 0.9969, 0.1544, 0.9745], ["Si", 0.8394, 0.2672, 0.4863], ["Si", 0.7897, 0.3276, 0.1229], ["Si", 0.8426, 0.7194, 0.4708], ["Si", 0.2466, 0.3996, 0.3779], ["Si", 0.9653, 0.5108, 0.1611], ["O", 0.9289, 0.5653, 0.0438], ["O", 0.436, 0.2993, 0.0377]]}, "structure_after_r2scan": {"lattice_angstrom": [[11.262, -0.045, -0.394], [-0.045, 11.759, 0.58], [-0.394, 0.58, 12.207]], "sites_fractional": [["Si", 0.8616, 0.9494, 0.0729], ["Ca", 0.8207, 0.4838, 0.8793], ["Ca", 0.8475, 0.5124, 0.6174], ["Ca", 0.4371, 0.7888, 0.7393], ["Ca", 0.5764, 0.6458, 0.4697], ["O", 0.4898, 0.1768, 0.4139], ["O", 0.3093, 0.3747, 0.2691], ["O", 0.0902, 0.331, 0.9182], ["Ca", 0.017, 0.5082, 0.3732], ["Si", 0.7227, 0.7437, 0.6815], ["O", 0.7083, 0.0693, 0.7651], ["O", 0.6237, 0.0499, 0.5574], ["Ca", 0.1041, 0.1977, 0.5465], ["O", 0.2585, 0.1023, 0.6237], ["O", 0.9383, 0.1472, 0.8216], ["O", 0.0586, 0.9854, 0.6273], ["O", 0.5764, 0.7829, 0.8983], ["O", 0.5951, 0.7917, 0.6414], ["O", 0.5391, 0.4878, 0.3607], ["Ca", 0.0866, 0.8127, 0.5326], ["O", 0.3285, 0.4017, 0.4964], ["Si", 0.5856, 0.5294, 0.7298], ["Ca", 0.4688, 0.2751, 0.2392], ["Ca", 0.148, 0.7363, 0.2303], ["O", 0.1291, 0.1725, 0.1281], ["O", 0.4746, 0.8833, 0.0486], ["Si", 0.2422, 0.6575, 0.9727], ["O", 0.8242, 0.4545, 0.1689], ["O", 0.3634, 0.7304, 0.9381], ["Ca", 0.8818, 0.0027, 0.7113], ["O", 0.548, 0.6657, 0.1018], ["Si", 0.3359, 0.7791, 0.3976], ["Ca", 0.3987, 0.0093, 0.5307], ["O", 0.1489, 0.6683, 0.8614], ["O", 0.2871, 0.5308, 0.0157], ["O", 0.2086, 0.5457, 0.3478], ["O", 0.959, 0.6268, 0.2132], ["Si", 0.434, 0.1656, 0.029], ["O", 0.0718, 0.2994, 0.7061], ["Si", 0.5919, 0.083, 0.6818], ["O", 0.2955, 0.3064, 0.8116], ["Ca", 0.4082, 0.5691, 0.2266], ["O", 0.8953, 0.8402, 0.4419], ["Ca", 0.3619, 0.1323, 0.7927], ["Ca", 0.4139, 0.9332, 0.2152], ["O", 0.5431, 0.1555, 0.9469], ["O", 0.8036, 0.9237, 0.192], ["O", 0.6057, 0.4298, 0.8305], ["O", 0.0613, 0.0422, 0.2936], ["Ca", 0.9514, 0.7354, 0.9004], ["Ca", 0.2079, 0.3546, 0.0816], ["O", 0.6557, 0.3123, 0.1865], ["O", 0.7041, 0.6159, 0.7554], ["O", 0.4051, 0.9016, 0.398], ["O", 0.9996, 0.9983, 0.0838], ["O", 0.9509, 0.6239, 0.485], ["Ca", 0.8781, 0.0061, 0.348], ["Si", 0.1609, 0.3477, 0.8088], ["O", 0.8616, 0.2191, 0.173], ["O", 0.5423, 0.2121, 0.6776], ["O", 0.7022, 0.2458, 0.4627], ["O", 0.1748, 0.7332, 0.0511], ["O", 0.3624, 0.7401, 0.2742], ["O", 0.1477, 0.6632, 0.6442], ["O", 0.7842, 0.3291, 0.9946], ["Si", 0.1985, 0.9801, 0.6758], ["Si", 0.6229, 0.1277, 0.4372], ["O", 0.6817, 0.0651, 0.3456], ["Ca", 0.2613, 0.9202, 0.9846], ["Ca", 0.415, 0.4376, 0.8991], ["Ca", 0.6782, 0.2478, 0.8428], ["O", 0.1287, 0.3372, 0.4049], ["O", 0.9618, 0.5837, 0.7639], ["O", 0.9259, 0.1834, 0.4191], ["O", 0.1802, 0.4828, 0.7656], ["O", 0.7494, 0.6696, 0.3566], ["O", 0.8546, 0.8311, 0.0169], ["Ca", 0.0358, 0.2428, 0.2698], ["Si", 0.9349, 0.2554, 0.7339], ["Ca", 0.5147, 0.3464, 0.5204], ["Si", 0.1108, 0.0384, 0.1736], ["O", 0.4526, 0.5792, 0.7372], ["O", 0.6096, 0.4936, 0.6077], ["O", 0.481, 0.1106, 0.1538], ["Si", 0.4984, 0.7591, 0.0037], ["O", 0.8901, 0.2073, 0.6138], ["O", 0.2189, 0.9716, 0.8074], ["O", 0.767, 0.6939, 0.5655], ["O", 0.1931, 0.7906, 0.3963], ["O", 0.8263, 0.8146, 0.7424], ["O", 0.2147, 0.9477, 0.1643], ["Ca", 0.713, 0.4527, 0.3232], ["Ca", 0.682, 0.1017, 0.1569], ["Ca", 0.2988, 0.5557, 0.5942], ["Si", 0.1027, 0.6006, 0.7542], ["O", 0.4898, 0.9955, 0.7273], ["O", 0.8451, 0.3555, 0.752], ["O", 0.3248, 0.0979, 0.9759], ["O", 0.2707, 0.8825, 0.6224], ["O", 0.865, 0.3963, 0.4664], ["O", 0.7826, 0.0512, 0.0061], ["Ca", 0.6203, 0.9673, 0.911], ["Ca", 0.7651, 0.7277, 0.1677], ["O", 0.0486, 0.4274, 0.1632], ["O", 0.3921, 0.6889, 0.4952], ["Ca", 0.9588, 0.1927, 0.9991], ["Si", 0.8468, 0.2598, 0.4864], ["Si", 0.7792, 0.3283, 0.1266], ["Si", 0.8439, 0.7135, 0.4521], ["Si", 0.2501, 0.4132, 0.3788], ["Si", 0.9502, 0.5249, 0.1314], ["O", 0.9208, 0.5756, 0.0062], ["O", 0.4028, 0.299, 0.0475]]}, "run_times": ["r²SCAN and HSE06 on the channel's crystal in our DFT code (4 atoms): 11 s on 16 vCPUs (Intel Xeon).", "melt, quench and vibrations of the glass with PET-MAD, 6 runs (113 atoms): 1,828 to 2,548 s each on 4 vCPUs (AMD EPYC).", "r²SCAN relaxation of the glass in our DFT code, 6 runs (113 atoms): 233 to 663 s each on 16 vCPUs (AMD EPYC, Intel Xeon).", "levels of the glass in our DFT code, once with HSE06 and twice with dielectric-dependent PBE0, 6 runs (113 atoms): 206 to 513 s each on 16 vCPUs (AMD EPYC, Intel Xeon).", "melt and quench of the insulator on the channel with PET-MAD, 10 runs (297 atoms): 826 to 1,990 s each on 16 vCPUs (AMD EPYC, Intel Xeon).", "r²SCAN relaxation of the stack in our DFT code, 10 runs (387 atoms): 422 to 897 s each on 16 vCPUs (Intel Xeon)."]}